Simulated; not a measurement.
{"formula": "SrPd3Ge2", "space_group": "Imma", "property": "optical response and colour of a metal", "method": {"name": "r²SCAN", "program": "dft", "known_error": "In our tests on 21 metals, its reflectance near 633 nm missed the measured one by 4 percentage points in the median, but by 19 to 28 in copper, TiN and AuAl₂, and in an earlier test by 38 in VN."}, "notes": ["The spectrum is that of independent particles, without local fields or spin–orbit coupling. The free electrons' damping isn't calculated, but taken as 0.1 eV. The transitions between bands are smeared by 0.1 eV, and their lifetimes, which would smooth peaks and dips, are left out.", "A reflectance is a flat surface's at normal incidence, and the colour is that of its mirror reflection in daylight. They and ε are means over polarisations. The film is free-standing and has that mean ε, and the sunlight is AM1.5G. The sphere is far smaller than the wavelength, and a value for a range is a mean over photon energy. The dip is the lowest clear local minimum from 390 to 750 nm, and its place is only rough.", "The lowest plasmon is taken as the first energy at which ε₁ rises through zero with an ε₂ under 2, or under 5 if that zero is sharp. The strongest peak of energy loss can lie far higher. Over 8 eV ε₁ often grazes zero, so the plasmon can be many eV wide, and another zero could have counted. Its energy hasn't been tested against measurement."], "values": {"unscreened_plasma_energy_of_free_electrons_eV": 3.4, "least_unscreened_plasma_energy_over_polarisations_eV": 2.87, "polarisation_of_plasmon_and_onset": "along c", "lowest_plasmon_eV": 13.42, "interband_onset_eV": null, "reflectance_percent": {"450 nm": 43, "550 nm": 51, "633 nm": 46, "650 nm": 45}, "permittivity_at_633_nm": {"ε1": 3.4, "ε2": 17}, "dip_in_reflectance": {"wavelength_nm": 720, "reflectance_percent": 44}, "interband_ε2": {"0.5 eV": 59, "0.75 eV": 38, "1 eV": 26, "1.25 eV": 22, "1.5 eV": 13, "2 eV": 17, "3 eV": 8.6, "5 eV": 7.2}, "colour_CIELAB": {"L*": 76, "a*": -6, "b*": 6, "C*": 9}, "sunlight_absorbed_by_an_opaque_piece_percent": 46, "daylight_through_a_10_nm_film_percent": 28, "width_of_hyperbolic_range_eV": 0.0, "absorption_of_a_small_sphere_in_water_um2_per_um3": {"400 to 700 nm": 20, "700 to 1350 nm": 8.6}, "mean_interband_ε2_from_800_to_2500_nm": 30}, "structure": {"cell": {"a": 7.412, "b": 10.33, "c": 5.853}, "sites": [["Sr", "4e", 0, 0.25, 0.7136], ["Pd", "4c", 0.25, 0.25, 0.25], ["Pd", "8f", 0.2952, 0, 0], ["Ge", "8h", 0, 0.0815, 0.189]], "relaxed_in": "r²SCAN", "starting_structure": "a guess, made by putting other elements into another crystal's structure, and relaxing or resizing it with learned potentials"}, "ground_state": {"method": "r²SCAN", "program": "dft", "energy_above_hull_meV_per_atom": 11, "magnetic_order": "none"}, "notes_on_the_results": {"notes": ["The free electrons' plasma energy is 3.40 eV (3.5 along a, 2.9 along b and 3.8 along c). The plasmon is given for light polarised along c, where the crystal conducts best. That polarisation's ε₁ first rises through zero at 1.61 eV, but with an ε₂ of 7.7 that is too damped to count as a plasmon. The lowest zero that is sharp, or has little loss, is the plasmon at 13.42 eV.", "Up to 8 eV, the mean ε₂ of the transitions between bands has a local peak of 18 at 2.1 eV. For light polarised along c, the ε₂ of the transitions between bands is already over 1 at 0.3 eV, the lowest energy that is looked at, so no onset is given. A clear window, in which it stays under 1 just above the plasmon, is looked for only where the plasmon lies under 5 eV.", "At 633 nm, by axis, ε is 4.9 + 30i along a, −0.52 + 11i along b and 5.8 + 9.5i along c. Depending on the polarisation, it reflects 58% along a, 44% along b and 35% along c, a contrast of 23 points.", "Between 0.5 and 5 eV, a small sphere of it in water absorbs with its most prominent peak at 1.58 eV, where its cross-section for each volume is 14 μm² per μm³ and ε is −0.60 + 7.9i for the polarisation that absorbs most. By 5 eV that cross-section has risen further, to 62. The sphere's plasmon needs ε₁ near −3.5 and a small ε₂.", "From 2.04 eV to 5.45 eV, ε₁ is negative for one polarisation and positive for another, and that is the widest of several such stretches. But to count as hyperbolic it has to be larger in size than ε₂ in both, and no such range is 0.05 eV wide. Within that stretch it comes nearest at 3.46 eV, where ε is −2.8 + 8.3i along a, 2.0 + 5.8i along b and 1.9 + 7.1i along c.", "The remaining notes are on the crystal's structure and ground state.", "Another structure of this formula, one from Alexandria in space group C2/m, lies 6 meV per atom below the crystal."]}, "run_times": {"this_property": ["r²SCAN single point with independent-particle optics (12 atoms, 288 k-points, 144-point k-mesh for the optics, 200 bands, k·p interpolation between the k-points): 3.6 min on 4 vCPUs (AMD EPYC)."]}}